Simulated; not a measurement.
{"formula": "ScAl3", "space_group": "Pm-3m", "property": "dilute substitutional solute", "of": {"solute": "Ba"}, "method": {"name": "r²SCAN supercell, relaxed in a fixed cell and corrected for its strain", "program": "dft", "known_error": "In pure non-magnetic metals, plain r²SCAN missed 22 measured heats of solution by 0.13 eV on average and up to 0.5, 32 changes of volume by 0.6 Å³ and up to 3.8, with transition metals' the worst, and 18 bindings with a vacancy by 0.07 eV and up to 0.2, and all three heats at saturation were 0.3 to 0.7 eV too high; no compound was checked."}, "notes": ["One atom of Ba took the place of one of Sc or Al in a supercell of 48 atoms that repeats every 10.0 Å, and the atoms were relaxed in the fixed cell. Each of two unlike sites was calculated.", "No site between the atoms was calculated. Each relaxation kept its starting symmetry, so a lower form with less would have been missed. Zero-point motion and the entropy of vibrations are left out."], "caution": "Some of these results are doubtful; see the notes after them.", "structure": {"cell": {"a": 4.086}, "sites": [["Sc", "1a", 0, 0, 0], ["Al", "3c", 0, 0.5, 0.5]], "relaxed_in": "r²SCAN", "starting_structure": "a calculated one from the Materials Project"}, "values": {"replaces": "Sc", "heat_of_solution_from_its_element_eV": 1.89, "chemical_potential_of_the_replaced_atom_for_that_heat_from_its_element_eV": -1.92, "heat_of_solution_at_saturation_eV": 3.03, "change_of_volume_Å3_per_solute_atom": 23.8, "strongest_binding_with_a_neighbouring_vacancy_that_is_not_rare_at_that_chemical_potential_eV": -0.23, "that_vacancy_is_of": "Sc"}, "ground_state": {"method": "r²SCAN", "program": "dft", "energy_above_hull_meV_per_atom": 0, "magnetic_order": "none"}, "notes_on_the_results": {"notes": ["Its heat of solution on Sc is 1.89 eV, counted from bcc Ba (space group Im-3m). That is for the growth of the host that favours the solute most, with a chemical potential, counted from the element at 0 K, of −1.92 eV for Sc, in equilibrium with elemental Al. It would be 4.40 eV on Al, in the growth that favours each. So those differences aren't site preferences. In a growth in which the host is poorest in Sc, the Ba prefers the site of Sc to that of Al by 2.84 eV. In a growth in which the host is poorest in Al, the Ba prefers the site of Sc to that of Al by 1.51 eV. At saturation the heat on Sc is 3.03 eV, with chemical potentials, counted from the elements at 0 K, of −0.38 eV for Ba and −1.16 eV for Sc, in equilibrium with solid BaAl₄ from the Materials Project and solid Ba₂₁Al₄₀ from the Materials Project. The higher that is, the less dissolves.", "Relaxing moves the nearest atoms: 12 Al by 0.10 Å outwards on average. By the cell's stress and the host's bulk modulus, each atom of Ba would swell the crystal by 23.8 Å³, or 140% of a mean atom's volume. For the fixed cell's strain, 0.13 eV has been taken off its energy there. For so large a misfit, larger cells changed the heats by up to 0.2 eV in our tests. No moment was put on the solute.", "Its binding energy with a vacancy of Sc at 4.09 Å is −0.23 eV, so they repel. There the Ba, which is on Sc, moves 0.01 Å away from the empty site. With other neighbours it is 0.36 eV for Al at 2.89 Å. Each is counted from the solute and the vacancy in cells of their own, with every cell corrected for its strain. A lone vacancy takes 0.53 eV on Sc and 1.52 eV on Al, in the growth for which the heat of solution is given. A kind that takes over 0.3 eV more than the cheapest is rare, and its binding doesn't count.", "The remaining notes are on the crystal's structure and ground state.", "Learned potentials relaxed some other structures of this formula and put them higher, and DFT didn't calculate them, so one may still be lower."]}, "run_times": {"this_property": ["Choice of a supercell: 2 s on 16 vCPUs (Intel Xeon).", "r²SCAN single point, 3 runs (4 atoms, 2,304 k-points): 13 to 18 s each on 4 vCPUs (AMD EPYC), summing to 48 s.", "r²SCAN single point, 12 runs: from 22 s (48 atoms, 3×3×3 k-mesh, spin-polarised) to 2.5 min (47 atoms, 192 k-points) on 16 vCPUs (AMD EPYC), summing to 13 min.", "r²SCAN relaxation in a fixed cell, 12 runs (3×3×3 k-mesh): from 14 s (48 atoms, 3 steps) to 39 s (47 atoms, 5 steps) on 16 vCPUs (AMD EPYC), summing to 4.7 min.", "Together these used 4.7 vCPU-hours.", "Its runs, timed or not, include those on the perfect crystal, but not any shared ones behind its elements' energies and its competing phases."]}}